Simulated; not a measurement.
{"defect": "In in place of Hf", "place": "6.0 Å into the amorphous HfO₂ from interface 2, amorphous InGaZn₄O₇ over amorphous HfO₂", "stack": "amorphous HfO₂ on amorphous InGaZn₄O₇", "series": ["In on the Hf site of amorphous HfO₂ in a stack of amorphous HfO₂ on amorphous InGaZn₄O₇, by its depth at interface 2, amorphous InGaZn₄O₇ over amorphous HfO₂"], "model": "The clean cell has 263 atoms and is 11.0 × 11.0 Å in the plane. It repeats 14 Å of amorphous InGaZn₄O₇ and 12 Å of amorphous HfO₂, with no vacuum. The periodic stack has 14 Å of amorphous InGaZn₄O₇ and 12 Å of amorphous HfO₂, with two abrupt interfaces and no hydrogen. Both glasses were melted and quenched together, with walls to keep their cations from mixing, on the learned potential NEP89, and then annealed on the learned potential PET-MAD, while a restraint kept the layers from polarising along the normal. This one was chosen from 10 that r²SCAN relaxed, by their energies, gaps, built-in fields and odd coordinations. r²SCAN aged it by keeping whichever of 560 local disturbances lowered it, and relaxed its atoms and its period at a fixed area. It is one model of many possible local structures.", "method": "Plane-wave PAW DFT in our DFT code, with waves that fade out about a cutoff of 510 eV and end at 561, the one k-point (¼, ¼, ¼) and 0.01 eV of Gaussian smearing. The meta-GGA r²SCAN and the screened hybrid HSE06 each relaxed all the atoms, at a fixed lattice. The learned potential PET-MAD, which knows no charge, relaxed 42 starts near this site and proposed 11 forms. Rough neutral single points, and then the relaxed states' orbitals, suggested which charges could be stable with the Fermi level between about -0.1 and 4.1 eV on HSE06's scale below. No charge past ±4 was tried, nor past ±2 in a cell that differs from the clean one only by an O atom or an added H. r²SCAN relaxed the likeliest forms, and some that were built by rule, with the charge +1, 0 or −1. In each charge that it held, it also relaxed any new form among the lowest two that another learned potential found from those forms and 32 or more distortions. That search had two rounds, whose starts and forms are counted together, repeats included. The second had more and other distortions, and handed up to twice as many forms to r²SCAN. HSE06 relaxed the lowest of them and further starts, with the charge +1, 0 or −1. Each charge's lowest state was then solved again, in every functional, with a free spin and a search for lower electronic states. A charge counts only if it stays at the defect. Its periodic images are removed by this study's own solution of Komsa and Pasquarello's model, with a Gaussian charge and a fitted dipole between layers of calculated permittivity, lined up at the far atoms. As a check, HSE06 relaxed each state again in a cell of twice the area, without that search. A layer's band edges are calculated apart, in the same functional on a k-mesh, and lined up by the potential at its inner atoms. They are the bulk material's, and lack a thin layer's confinement, though a monolayer's are those of the lone sheet. A crystal's have r²SCAN's shift from spin–orbit coupling, which nothing else has, and a glass's lie in the tails of its bands. No energy has vibrations or temperature.", "known_errors": "Against 10 measured levels of dangling bonds at Si and SiC under SiO₂, HSE06 was 0.58 eV off on average (28% of the gap). That failed our check, as it did no better between like cases than predicting no change. On Si its +1/0 levels were on average 0.31 eV too low (28%), and its 0/−1 levels 0.13 eV too high (12%). On SiC those of a C adatom over a second-layer C, which may not be the measured centre, were 2.01 eV too high (62%). Against 46 measured levels of main-group defects in bulk crystals, placed in the middle of such stacks' channels, HSE06 gave a value for 43, and was 0.13 eV off on average (7% of the gap). That missed our marks, but beat predicting no change between like cases. Against 24 measured levels of transition metals placed likewise, HSE06 was 0.18 eV off on average (13% of the gap). That passed our check. Against 9 measured levels in insulators, which are less surely assigned, HSE06 gave a value for 7, and was 0.54 eV off on average (8% of the insulator's calculated gap), mostly too low. That missed our marks, but beat predicting no change between like cases. Against 36 measured valence offsets at insulators, HSE06 was 0.73 eV off on average (36% of their size), mostly too low. That missed our marks, but beat predicting no change between like cases. HSE06's isotropic hyperfine couplings were a median of 22% from 9 measured ones. That missed our marks, but beat predicting no change between like cases. A 4×4 k-mesh moved r²SCAN's formation energies of seven defects by up to 0.03 eV (about 1%) in a stack on Si that is 12 Å wide, and a Si vacancy's by 0.18 eV (about 5%) in one of 11 Å. The search for forms had one round unless the method says two, and it can miss a lower one, above all in a glass. After one round, a harder search put some charge over 0.1 eV lower in r²SCAN in 18 of 70 random defects, by 0.55 eV on average (19% of those formation energies) and up to 1.3. After two, a third round did so in 8 of 50 others, by 0.47 eV on average (23% of those formation energies) and up to 1.0. A state with fewer than two unpaired electrons had our DFT code's light search for lower electronic states, and its standard one lowered none of 180 such states. In 139 defects, VASP's r²SCAN levels on the same structures differed by 0.02 eV on average (0.8% of the first layer's HSE06 gap).", "notes": ["In HSE06's charge +1 the stack's own anions have bonded to each other (O213–O258), which takes two holes. A level that makes such a bond may be the stack's own, and the search reaches it beside only some defects.", "The defect may have further levels in its own layer's wider gap, since a charge whose orbital lies in the bands of amorphous InGaZn₄O₇ can't be kept on it here.", "In HSE06 the valence band of amorphous HfO₂ reaches into the gap of amorphous InGaZn₄O₇, to 0.15 eV, so a level or a Fermi level under that lies in that band."], "conventions": "Edges, levels and orbitals count from each functional's own valence edge of amorphous InGaZn₄O₇, where that layer comes nearest to the defect. A formation energy has the Fermi level there, and exchanges atoms with tetragonal In and hcp Hf. A solid element has its r²SCAN structure, a dense k-mesh, and no spin unless it's Cr, Mn, Fe, Co or Ni. A hybrid's energy for a metal is a doubtful zero, as the program often warned there of an unstable state, and its search lowered Co and Ni by 0.1 to 0.3 eV an atom. Atoms keep their numbers in the clean stack. The near atoms' places count from the defect's centre, with z across the layers. Each is at its periodic image nearest that, so a bond may cross the cell's edge. An IAO charge is an atom's charge in our DFT code's intrinsic atomic orbitals. A distortion includes any shift of whole layers against each other, which so small a cell can exaggerate.", "the_site_in_the_clean_stack_in_HSE06": {"atoms": [{"atom": "Hf156", "bonds_angstrom": ["O 1.962", "O 2.061", "O 2.067", "O 2.075", "O 2.076", "O 2.159"], "iao_charge": 1.5}]}, "band_edges_eV": {"HSE06": {"amorphous InGaZn₄O₇": {"valence": 0.0, "conduction": 2.47}, "amorphous HfO₂": {"valence": 0.15, "conduction": 5.71}}, "HISS": {"amorphous InGaZn₄O₇": {"valence": 0.0, "conduction": 3.4}, "amorphous HfO₂": {"valence": 0.14, "conduction": 6.5}}, "TASK": {"amorphous InGaZn₄O₇": {"valence": 0.0, "conduction": 2.25}, "amorphous HfO₂": {"valence": -0.04, "conduction": 5.27}}, "r²SCAN": {"amorphous InGaZn₄O₇": {"valence": 0.0, "conduction": 1.32}, "amorphous HfO₂": {"valence": 0.02, "conduction": 4.46}}}, "lowest held charges as the Fermi level rises through the gap of amorphous InGaZn₄O₇": {"HSE06": ["+1", "−1"], "HISS": ["+1", "−1"], "TASK": ["+1", "−1"], "r²SCAN": ["+1", "−1"]}, "charge_transition_levels": [{"charges": "+1/0", "eV": {"HSE06": 2.07, "HISS": 2.54, "TASK": 0.85, "r²SCAN": 0.95}, "against amorphous InGaZn₄O₇": {"in the gap": ["HSE06", "HISS", "TASK", "r²SCAN"]}, "in_HSE06": {"both_charges_can_be_the_lowest": false, "mass_weighted_distortion_angstrom_root_u": 6.6, "note": "The two charges differ in their bonds, so the distortion and any relaxation energy include that rebonding, which may have a barrier.", "from the edges of amorphous InGaZn₄O₇, eV": {"over_valence": 2.07, "under_conduction": 0.4}, "from the edges of amorphous HfO₂, eV": {"over_valence": 1.92, "under_conduction": 3.64}, "eV in a cell of twice the area": 1.99}}, {"charges": "+1/−1", "eV": {"HSE06": 1.67, "HISS": 2.16, "TASK": 0.55, "r²SCAN": 0.71}, "against amorphous InGaZn₄O₇": {"in the gap": ["HSE06", "HISS", "TASK", "r²SCAN"]}, "in_HSE06": {"both_charges_can_be_the_lowest": true, "mass_weighted_distortion_angstrom_root_u": 11.0, "note": "The two charges differ in their bonds, so the distortion and any relaxation energy include that rebonding, which may have a barrier.", "note_on_the_distortion": "Its largest move is O210's, about 5 Å from the defect, and may be a rearrangement of the stack's own. The atoms within 5 Å of the defect give 6.2 Å√u.", "from the edges of amorphous InGaZn₄O₇, eV": {"over_valence": 1.67, "under_conduction": 0.8}, "from the edges of amorphous HfO₂, eV": {"over_valence": 1.52, "under_conduction": 4.03}, "eV in a cell of twice the area": 1.61}}, {"charges": "0/−1", "eV": {"HSE06": 1.28, "HISS": 1.78, "TASK": 0.24, "r²SCAN": 0.47}, "against amorphous InGaZn₄O₇": {"in the gap": ["HSE06", "HISS", "TASK", "r²SCAN"]}, "in_HSE06": {"both_charges_can_be_the_lowest": false, "mass_weighted_distortion_angstrom_root_u": 7.4, "note": "The two charges differ in their bonds, so the distortion and any relaxation energy include that rebonding, which may have a barrier.", "note_on_the_distortion": "Its largest move is O210's, about 6 Å from the defect, and may be a rearrangement of the stack's own. The atoms within 5 Å of the defect give 3.1 Å√u.", "from the edges of amorphous InGaZn₄O₇, eV": {"over_valence": 1.28, "under_conduction": 1.2}, "from the edges of amorphous HfO₂, eV": {"over_valence": 1.12, "under_conduction": 4.43}, "at the fixed atoms of charge 0": {"vertical_level_eV": 3.06, "relaxation_energy_eV": 1.78}, "eV in a cell of twice the area": 1.23}}], "U = E(q+1) + E(q−1) − 2E(q), in eV, by q": {"0": {"HSE06": -0.79, "HISS": -0.76, "TASK": -0.61, "r²SCAN": -0.48}}, "charge_states": [{"charge": "+1", "formation_energy_eV": {"HSE06": 6.14, "HISS": 5.9, "r²SCAN": 6.99}, "in_HSE06": {"net_spin_moment_mu_B": 0, "atoms": [{"atom": "In264", "bonds_angstrom": {"O125": 2.015, "O205": 2.082, "O112": 2.104, "O232": 2.107, "O228": 2.254, "O258": 2.331}, "iao_charge": 1.16}, {"atom": "Zn37", "bonds_angstrom": {"O117": 1.975, "O137": 1.985, "O220": 2.021, "O127": 2.023}, "bond_angles_degrees": [101.2, 103.5, 104.2, 111.6, 113.3, 121.1], "iao_charge": 1.48, "iao_charge_in_the_clean_stack": 1.5}, {"atom": "O210", "bonds_angstrom": {"Hf175": 2.034, "Hf182": 2.058, "Hf158": 2.215}, "bond_angles_degrees": [102.0, 108.7, 149.2], "iao_charge": -0.77, "iao_charge_in_the_clean_stack": -0.84}], "new_bonds_angstrom": {"O112–In264": 2.1, "O125–In264": 2.02, "Hf158–O210": 2.21, "O205–In264": 2.08, "O213–O258": 1.45, "O228–In264": 2.25, "O232–In264": 2.11, "O258–In264": 2.33}, "broken_bonds_angstrom": {"Zn37–O210": 3.36}, "largest_move_of_a_host_atom_angstrom": {"within 5 Å": 0.74, "beyond": 1.01}, "included_correction_for_periodic_images_eV": -0.05, "near_atoms_angstrom": {"In264": [0.03, 0.02, 0.0], "O125": [0.43, -1.1, -1.63], "O205": [-1.07, 1.7, 0.58], "O112": [0.29, -1.54, 1.38], "O232": [1.89, 0.54, 0.83], "O228": [0.78, 1.6, -1.43], "O258": [-2.16, -0.44, -0.66], "O213": [-2.35, 0.31, -1.89], "Hf178": [-2.8, 0.76, 1.19], "Hf166": [2.16, -0.9, 2.16], "Hf154": [1.47, 0.14, -2.89], "Hf163": [-0.16, 3.25, -0.51], "Hf157": [2.85, 2.04, -0.24], "O237": [-2.54, -1.23, 2.1], "O218": [3.21, 0.45, -1.69], "O82": [-1.63, -3.31, 0.04], "Hf165": [0.33, -3.55, 1.08], "Hf158": [-3.45, 2.35, -2.15], "Hf182": [-3.15, -0.79, -3.61], "O210": [-3.24, 1.22, -4.05], "O117": [-2.32, -1.04, -5.58], "Hf175": [-3.2, 2.71, -5.43], "Zn37": [-3.34, -0.24, -7.07], "O220": [-3.35, 1.76, -7.38], "O127": [-5.19, -1.0, -6.74], "O137": [-2.69, -1.22, -8.67]}}, "change of HSE06's formation energy in a cell of twice the area, eV": 0.1, "higher_forms_without_the_electronic_search": {"r²SCAN": [{"eV_higher": 0.89, "net_spin_moment_mu_B": 0, "new_bonds_angstrom": {"O82–Hf176": 2.25, "O112–In264": 2.1, "O125–O185": 1.51, "O131–Hf175": 2.49, "Hf154–O250": 2.47, "O205–In264": 2.16, "O228–In264": 2.13, "O232–In264": 2.14, "O258–In264": 2.09}, "broken_bonds_angstrom": {"Ga9–O241": 2.68, "Hf176–O185": 2.96}}]}}, {"charge": "0", "formation_energy_eV": {"HSE06": 8.21, "HISS": 8.45, "r²SCAN": 7.94}, "in_HSE06": {"net_spin_moment_mu_B": 1, "atoms": [{"atom": "In264", "bonds_angstrom": {"O125": 2.024, "O205": 2.119, "O232": 2.12, "O112": 2.132, "O258": 2.135, "O228": 2.295}, "iao_charge": 1.17}, {"atom": "O213", "bonds_angstrom": {"Hf182": 2.106, "Hf158": 2.139}, "bond_angles_degrees": [110.4], "iao_charge": -0.49, "iao_charge_in_the_clean_stack": -0.74}, {"atom": "Zn37", "bonds_angstrom": {"O117": 1.969, "O137": 1.995, "O127": 2.02, "O220": 2.025}, "bond_angles_degrees": [100.7, 102.7, 104.0, 110.3, 113.7, 123.4], "iao_charge": 1.49, "iao_charge_in_the_clean_stack": 1.5}, {"atom": "O210", "bonds_angstrom": {"Hf175": 1.994, "Hf182": 2.075, "Hf158": 2.345}, "bond_angles_degrees": [100.1, 104.0, 153.9], "iao_charge": -0.73, "iao_charge_in_the_clean_stack": -0.84}], "new_bonds_angstrom": {"O112–In264": 2.13, "O125–In264": 2.02, "Hf158–O210": 2.34, "O205–In264": 2.12, "O228–In264": 2.3, "O232–In264": 2.12, "O258–In264": 2.13}, "broken_bonds_angstrom": {"Zn37–O210": 3.19}, "largest_move_of_a_host_atom_angstrom": {"within 5 Å": 0.26, "beyond": 0.83}, "hirshfeld_spins": {"O213": 0.72, "O210": 0.15}, "hyperfine_couplings_MHz": [{"atom": "O213", "isotope": "O-17", "isotropic": -52.5, "principal_values": [-294.7, 67.5, 69.6]}, {"atom": "O210", "isotope": "O-17", "isotropic": -43.4, "principal_values": [-98.4, -16.2, -15.6]}, {"atom": "O258", "isotope": "O-17", "isotropic": -33.4, "principal_values": [-65.3, -17.6, -17.4]}, {"atom": "In264", "isotope": "In-115", "isotropic": -10.2, "principal_values": [-10.8, -10.1, -9.8]}], "included_correction_for_periodic_images_eV": -0.03, "near_atoms_angstrom": {"In264": [0.0, 0.0, 0.0], "O125": [0.48, -1.09, -1.63], "O205": [-1.03, 1.75, 0.6], "O232": [1.88, 0.53, 0.81], "O112": [0.33, -1.57, 1.4], "O258": [-2.04, -0.61, -0.2], "O228": [0.79, 1.61, -1.43], "Hf178": [-2.73, 0.76, 1.19], "Hf166": [2.22, -0.93, 2.11], "Hf154": [1.49, 0.16, -2.88], "O213": [-2.23, 0.62, -2.34], "Hf163": [-0.16, 3.25, -0.51], "Hf157": [2.86, 2.05, -0.21], "O218": [3.23, 0.47, -1.68], "O237": [-2.65, -1.26, 2.32], "Hf165": [0.34, -3.56, 1.09], "O82": [-1.64, -3.39, 0.1], "Hf158": [-3.44, 2.38, -2.2], "Hf182": [-3.1, -0.77, -3.66], "O210": [-3.35, 1.21, -4.23], "O117": [-2.29, -1.05, -5.62], "Hf175": [-3.21, 2.74, -5.5], "Zn37": [-3.33, -0.22, -7.07], "O220": [-3.34, 1.77, -7.44], "O127": [-5.16, -1.0, -6.71], "O137": [-2.69, -1.22, -8.68]}}, "change of HSE06's formation energy in a cell of twice the area, eV": 0.02}, {"charge": "−1", "formation_energy_eV": {"HSE06": 9.49, "HISS": 10.22, "r²SCAN": 8.41}, "in_HSE06": {"net_spin_moment_mu_B": 0, "atoms": [{"atom": "In264", "bonds_angstrom": {"O125": 2.025, "O258": 2.115, "O205": 2.13, "O232": 2.13, "O112": 2.141, "O228": 2.278}, "iao_charge": 1.17}], "new_bonds_angstrom": {"O112–In264": 2.14, "O125–In264": 2.02, "O205–In264": 2.13, "O228–In264": 2.28, "O232–In264": 2.13, "O258–In264": 2.11}, "largest_move_of_a_host_atom_angstrom": {"within 5 Å": 0.12, "beyond": 0.09}, "included_correction_for_periodic_images_eV": 0.06, "near_atoms_angstrom": {"In264": [0.0, -0.02, 0.0], "O125": [0.48, -1.12, -1.62], "O205": [-1.04, 1.74, 0.61], "O258": [-2.01, -0.66, -0.08], "O232": [1.88, 0.54, 0.84], "O112": [0.35, -1.58, 1.41], "O228": [0.78, 1.58, -1.42], "Hf178": [-2.74, 0.73, 1.23], "Hf166": [2.24, -0.95, 2.11], "Hf154": [1.48, 0.12, -2.89], "Hf163": [-0.15, 3.23, -0.5], "Hf157": [2.85, 2.01, -0.25], "O213": [-2.42, 0.72, -2.54], "O218": [3.2, 0.38, -1.63], "Hf165": [0.35, -3.57, 1.09], "O82": [-1.61, -3.42, 0.05], "O237": [-2.68, -1.26, 2.4]}}, "change of HSE06's formation energy in a cell of twice the area, eV": -0.03}], "to_add_to_HSE06's_formation_energies_eV": {"with Hf from amorphous HfO₂ that is in equilibrium with the element O": -10.39}, "agreement_of_the_functionals": {"formation_energies_of_one_sign": "3 of 3"}, "run_times": ["r²SCAN relaxation in our DFT code, 14 runs (263 atoms): 108 to 2,694 s each on 16 vCPUs (AMD EPYC, AMD EPYC 9755, Intel Xeon, Intel Xeon 6975P-C).", "search of the defect's forms with the learned potential PET-MAD, 2 runs (263 atoms): 209 s each on 16 vCPUs (Intel Xeon).", "r²SCAN single point with a search for lower states in our DFT code, 4 runs (263 atoms): 173 to 465 s each on 32 vCPUs (AMD EPYC, Intel Xeon).", "r²SCAN rough single points on the proposed forms in our DFT code, 3 runs (263 atoms): 60 to 254 s each on 16 vCPUs (AMD EPYC, Intel Xeon).", "relaxations with a learned potential, and not DFT, 6 runs (263 atoms): 8 to 14 s each on one shared H100.", "HSE06 relaxation in our DFT code, 2 runs (263 to 526 atoms): 42 to 44 s each on one H200.", "HSE06 single point with a search for lower states in our DFT code, 5 runs (263 atoms): 1,211 to 3,668 s each on 32 vCPUs (AMD EPYC, Intel Xeon).", "HSE06 relaxation in our DFT code, 3 runs (263 atoms): 377 to 2,586 s each on 32 vCPUs (AMD EPYC, AMD EPYC 9755, Intel Xeon).", "HISS single point with a search for lower states in our DFT code, 4 runs (263 atoms): 1,459 to 1,971 s each on 32 vCPUs (AMD EPYC).", "TASK single point with a search for lower states in our DFT code, 4 runs (263 atoms): 174 to 619 s each on 32 vCPUs (AMD EPYC, Intel Xeon).", "HSE06 relaxation in our DFT code, 3 runs (526 atoms): 86 to 210 s each on one H100."]}